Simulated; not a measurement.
{"formula": "In2SnBi", "space_group": "P4mm", "property": "plasma frequency and Fermi velocity", "method": {"name": "r²SCAN+rVV10", "program": "The DFT code and BoltzTraP2 26.3.1", "known_error": "In our tests on 28 metals, its plasma frequencies missed the measured ones by 13% in the median and were mostly too high, most of all in the magnets Fe and FeSn, at 1.7 and 2.6 times the measured."}, "notes": ["BoltzTraP2 interpolated the bands from 1125 irreducible k-points. The sums over the Fermi surface are at 300 K, without spin–orbit coupling. The plasma frequency is Drude's, unscreened. All electrons are taken to have one mean free path λ, which isn't calculated. Correlations that make electrons heavier are left out."], "values": {"plasma_frequency_eV": 7.33, "rms_fermi_velocity_1e5_m_per_s": 10.6, "resistivity_times_mean_free_path_1e-16_ohm_m2": 10.6, "lowest_plasma_frequency_eV": 6.34, "highest_plasma_frequency_eV": 7.78, "resistivity_times_mean_free_path_along_best_axis_1e-16_ohm_m2": 9.58, "resistivity_times_mean_free_path_along_worst_axis_1e-16_ohm_m2": 13.4}, "structure": {"cell": {"a": 3.29, "c": 10.227}, "sites": [["In", "1a", 0, 0, 0], ["In", "1b", 0.5, 0.5, 0.2395], ["Sn", "1a", 0, 0, 0.4732], ["Bi", "1b", 0.5, 0.5, 0.7438]], "relaxed_in": "r²SCAN+rVV10", "starting_structure": "a calculated one, made by putting other elements into a structure from the Materials Project or the Crystallography Open Database and relaxing it with the learned potential PET-OMat"}, "ground_state": {"method": "r²SCAN+rVV10", "program": "dft", "energy_above_hull_meV_per_atom": 122, "magnetic_order": "none"}, "notes_on_the_results": {"notes": ["The plasma frequency is 7.78 eV in the ab plane and 6.34 along c, with a root mean square of 7.33. On their own k-mesh, these sums have 0.51 states per eV and atom at the Fermi level.", "The resistivity times λ is 9.58 × 10⁻¹⁶ Ω m² in the ab plane and 13.4 along c, with a harmonic mean of 10.6."]}, "run_times": {"this_property": ["r²SCAN+rVV10 single point with band energies, 5 runs (4 atoms, 392 k-points): from 13 s (bands at 84 k-points) to 29 s (bands at 320 k-points) on 4 vCPUs (AMD EPYC), summing to 1.8 min.", "r²SCAN+rVV10 single point with band energies, 2 runs (4 atoms, 392 k-points): 10 s (bands at 459 k-points) and 16 s (bands at 1,125 k-points) on 16 vCPUs (AMD EPYC).", "BoltzTraP2, band interpolation and Boltzmann transport, 4 runs (4 atoms, 6 bands): from 15 s (180 irreducible k-points) to 25 s (1,125 irreducible k-points) on 4 vCPUs (AMD EPYC), summing to 74 s.", "Together these used 19 vCPU-minutes."]}}